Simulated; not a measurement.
{"formula": "CaSnVF6", "space_group": "P-31c", "property": "magnetic ground state among collinear orders", "method": {"name": "r²SCAN+U (U = 1 eV on V)", "program": "dft", "known_error": "On oxides and halides with a U in our tests, it told rightly whether a magnet has a net moment or is an antiferromagnet in 158 of 184, missed measured ordered moments by 0.3 μB on average, and gave an order to 10 of 11 that really have none. Its competing phases and elements may have used one too. Put on one zero, their energies agreed within 0.13 meV per atom in nine of ten, but about one magnetic run in fifty ended in another state."}, "notes": ["The moments are spins alone, and a site's is that within a sphere whose radius is about 0.4 of its atom's shortest bond.", "The values with spin–orbit coupling rest on a further run, with no atom moved and the spins started along c. All the others leave it out.", "In our tests on five chlorides and bromides, the gap in r²SCAN with a U was up to 1.5 eV too narrow. We have tested no fluoride, whose gap may be several eV too narrow."], "caution": "Some of these results are doubtful; see the notes after them.", "structure": {"cell": {"a": 5.732, "c": 9.823}, "sites": [["Ca", "2c", "1/3", "2/3", 0.25], ["Sn", "2b", 0, 0, 0], ["V", "2d", "2/3", "1/3", 0.25], ["F", "12i", 0.0217, 0.3615, 0.6361]], "relaxed_in": "r²SCAN+U (U = 1 eV on V)", "starting_structure": "a calculated one from the Alexandria database"}, "values": {"magnetic_order": "ferromagnetic", "kind_of_order_is_decided_in_this_method": false, "net_moment_μB_per_formula_unit": 3.0, "magnetisation_T": 0.25, "site_moments_μB": {"V": 2.28}, "with_spin_orbit": {"sizes_of_spin_moments_μB": {"V": 2.28}, "net_spin_moment_μB_per_formula_unit": 3.0}, "without_it_on_the_same_k_points": {"sizes_of_spin_moments_μB": {"V": 2.28}, "net_spin_moment_μB_per_formula_unit": 3.0}, "list_of_orders": [{"order": "parallel spins", "energy_meV_per_magnetic_atom": 0}, {"order": "spins opposed in none of the V–V pairs at 5.73 Å and half at 5.92 Å", "energy_meV_per_magnetic_atom": 0.1}, {"order": "spins opposed in 2/3 of the V–V pairs at 5.73 Å and 2/3 at 5.92 Å", "energy_meV_per_magnetic_atom": 0.1}, {"order": "spins opposed in 2/3 of the V–V pairs at 5.73 Å and half at 5.92 Å", "energy_meV_per_magnetic_atom": 0.2}]}, "ground_state": {"method": "r²SCAN+U", "program": "dft", "energy_above_hull_meV_per_atom": 126}, "notes_on_the_results": {"notes": ["By their coarse meshes of k-points, the list's energies can be several meV off.", "The lowest orders that were compared lie within 1 meV per magnetic atom of each other, so in this method the crystal would order only below about 10 K, if at all, unless other pairs of spins couple more strongly.", "The magnetic order is undecided, since the lowest states are too close to rank with confidence. One of them has opposed spins and no net moment, and the values are for another.", "This is the lowest state found from seven collinear starts. The list's distances and energies, per V, are from rougher runs with fewer k-points, on the structure relaxed from parallel spins. The gap depends on the order: in r²SCAN+U and on the same k-points, another state, with opposed spins and no net moment, has a gap that is 0.08 eV wider. The list leaves out further states, from +0.2 up."]}}